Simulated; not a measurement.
{"formula": "KCoMnCl5", "space_group": "C2/c", "property": "Bader charges", "method": {"name": "r²SCAN+U+rVV10 (U = 2.3 eV on Co and 1.7 eV on Mn), with Bader's analysis of the density", "program": "our DFT code", "known_error": "In our tests on over 100 crystals, our DFT code's and VASP's mean charges of an element differed by 0.01 e in the median, and by about 0.3 e at most, in perchlorates, where our DFT code's match a calculation with all the electrons."}, "notes": ["A Bader charge is not an oxidation state: in a salt it's usually smaller, and in an alloy it also counts how the atoms share the space.", "Our own script averages the atoms' charges, and gives any maximum of the density on a bond between two like atoms of a non-metal or metalloid to those atoms.", "The remaining notes are on the crystal's structure and ground state.", "A non-collinear magnetic order, of which none was calculated, may be lower.", "In our tests on five chlorides and bromides, the gap in r²SCAN with a U was up to 1.5 eV too narrow.", "r²SCAN+U+rVV10 can choose the wrong magnetic order, or give one to a crystal that really has none."], "values": {"mean_charges_e": {"K": 0.87, "Co": 1.23, "Mn": 1.47, "Cl": -0.72}, "mean_basin_volumes_Å3": {"K": 21.2, "Co": 13.0, "Mn": 11.5, "Cl": 31.6}}, "structure": {"cell": {"a": 8.495, "b": 11.391, "c": 9.063, "beta": 111.8}, "sites": [["K", "4e", 0, 0.3467, 0.25], ["Co", "4e", 0, 0.6847, 0.25], ["Mn", "4a", 0, 0, 0], ["Cl", "4e", 0, 0.0772, 0.25], ["Cl", "8f", 0.1188, 0.2037, 0.6113], ["Cl", "8f", 0.1868, 0.4297, 0.9448]], "relaxed_in": "r²SCAN+U+rVV10 (U = 2.3 eV on Co and 1.7 eV on Mn)", "starting_structure": "a calculated one from the Alexandria database"}, "ground_state": {"method": "r²SCAN+U+rVV10", "program": "our DFT code", "energy_above_hull_meV_per_atom": 35, "magnetic_order": "antiferromagnetic"}, "notes_on_the_results": {"notes": ["The remaining notes are on the crystal's structure and ground state.", "In rougher runs, whose k-points may differ, another magnetic order lies only 0.8 meV per Co or Mn atom above the one that is given, and has a gap in r²SCAN+U+rVV10 that is about 0.4 eV narrower."]}, "run_times": {"this_property": ["Our DFT code, r²SCAN+U+rVV10 single point with Bader charges (32 atoms, 64 k-points, spin-polarised): 4.5 min on 16 vCPUs (Intel Xeon)."]}}